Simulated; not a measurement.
{"formula": "Ba5Ga2Sn", "space_group": "I4/mcm", "property": "electric field gradients and quadrupole couplings", "method": {"name": "r²SCAN", "program": "dft", "known_error": "In our tests on 74 crystals, none a known magnet or with a U, 83 quadrupole couplings lay typically 10% from the measured ones, but small ones can be far off, and in four salts with nearly degenerate d orbitals Fe's Mössbauer splittings were mostly 1.6 to 3 times too large."}, "notes": ["The gradients are for atoms at rest. Vzz is the tensor's principal value of largest size. A coupling is the size of eQVzz/h, for the isotope's tabulated quadrupole moment Q (Stone, IAEA, INDC(NDS)-0833, 2021). A site's number counts its element's sites in the structure's order.", "Spin–orbit coupling is left out, which can move the gradients at and beside Sn. In our tests it moved some heavy elements' by next to nothing, and Bi's in Bi₂Se₃ by over half.", "The gradients are those of the magnetic state, whose order, uneven filling of the orbitals or slight distortion can give a site a gradient or an asymmetry that the structure's symmetry forbids. Where it makes a site's atoms differ, the largest is given. An NQR line leaves out the hyperfine field of that order, which would split it."], "caution": "Some of these results are doubtful; see the notes after them.", "values": {"sites": {"Ba1": {"Vzz_1e21_V_per_m2": 6.06, "asymmetry": 0.0, "isotope": "137Ba", "quadrupole_coupling_size_MHz": 34.6, "highest_NQR_line_MHz": 17.3}, "Ba2": {"Vzz_1e21_V_per_m2": 4.85, "asymmetry": 0.5, "isotope": "137Ba", "quadrupole_coupling_size_MHz": 27.7, "highest_NQR_line_MHz": 14.4}, "Ga": {"Vzz_1e21_V_per_m2": -5.38, "asymmetry": 0.16, "Vzz_axis": "at right angles to c (towards a neighbouring Ga)", "isotope": "69Ga", "quadrupole_coupling_size_MHz": 22.2, "highest_NQR_line_MHz": 11.2}, "Sn": {"Vzz_1e21_V_per_m2": 3.25, "asymmetry": 0.0}}}, "structure": {"cell": {"a": 8.821, "c": 17.025}, "sites": [["Ba", "4c", 0, 0, 0], ["Ba", "16l", 0.1828, 0.6828, 0.1425], ["Ga", "8h", 0.3999, 0.8999, 0], ["Sn", "4a", 0, 0, 0.25]], "relaxed_in": "r²SCAN", "starting_structure": "a calculated one from the Alexandria database"}, "ground_state": {"method": "r²SCAN", "program": "dft", "energy_above_hull_meV_per_atom": 10, "magnetic_order": "ferromagnetic", "kind_of_order_is_decided_in_this_method": false}, "notes_on_the_results": {"notes": ["By Löwdin's projections, Ga's p orbital along the axis of Vzz holds 0.82 electrons, and the two across it 0.77 each on average. These counts move charge from anions to cations, so they compare only between sites with like neighbours, and to about 0.03 electron. In our tests an imbalance of under 0.2 electron followed the gradient poorly.", "At Ba1, Ba2 and Sn, a coarser mesh of k-points may change the gradient by up to a quarter, or by 0.04 × 10²¹ V/m² where it is small.", "The remaining notes are on the crystal's structure and ground state.", "The magnetic order is undecided, since the lowest states are too close to rank with confidence. DFT often gives a metal weak moments that the real one lacks, so this one's may not be real."]}, "run_times": {"this_property": ["r²SCAN single point with electric field gradients, 2 runs (16 atoms, spin-polarised): 40 s (147 k-points) and 59 s (288 k-points) on 16 vCPUs (AMD EPYC).", "r²SCAN single point (16 atoms, 147 k-points, spin-polarised): 41 s on 16 vCPUs (AMD EPYC).", "Together these used 37 vCPU-minutes."]}}